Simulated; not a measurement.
{"formula": "TiV2Se4", "space_group": "C2/m", "property": "relaxed structure and formation energy", "method": {"name": "r²SCAN", "program": "dft", "known_error": "On compounds other than oxides and halides in our tests, it missed measured formation enthalpies by 0.06 eV per atom and volumes by 1.6% on average. Its competing phases and elements may have used any of our builds. Put on one zero, their energies agreed within 0.13 meV per atom in nine of ten, but about one magnetic run in fifty ended in another state."}, "notes": ["A learned potential took the relaxation's first steps, and DFT finished it. No distortion of lower symmetry was looked for, except any that an order of spins or orbitals brings, so the crystal may be unstable against one.", "The hull is built from a list of measured and predicted phases of these elements, in the same method. Most of those were relaxed by a learned potential and then loosely by DFT, which in a few left the potential's cell as it was.", "In our tests the cohesive energies of 22 transition metals missed by 0.4 eV per atom on average, and a compound carries its elements' errors in proportion.", "A label such as Se1 counts that element's sites, in the structure's order.", "The formation energy is relative to ω-Ti (lower in r²SCAN than its usual form), bcc V and trigonal Se.", "Our list of phases has no other structure of this formula, so none was compared.", "r²SCAN can choose the wrong magnetic order, or give one to a crystal that really has none."], "caution": "Some of these results are doubtful; see the notes after them.", "values": {"formation_energy_eV_per_atom": -1.144, "energy_above_hull_meV_per_atom": 28, "cohesive_energy_eV_per_atom": 4.59, "band_gap_eV": 0.06, "gap_is_direct": false, "least_direct_gap_eV": 0.24, "density_g_per_cm3": 5.57, "volume_Å3_per_atom": 19.83, "magnetic_order": "antiferromagnetic", "kind_of_order_is_decided_in_this_method": true, "net_moment_μB_per_formula_unit": 0.0, "dimensions_of_bonding": 3, "is_polar": false, "nearest_neighbours_Å": {"Ti–Se": 2.54, "V–Se": 2.54}, "neighbours": {"Ti": "6 Se (2 at 2.54 and 4 at 2.62 Å) and 2 V at 2.99 Å [TiSe₆ octahedron]", "V": "6 Se at 2.54 to 2.70 Å and 1 Ti at 2.99 Å [VSe₆ octahedron, angles 83 to 96°]", "Se1": "1 Ti at 2.54 Å and 3 V (2 at 2.54 and 1 at 2.55 Å)", "Se2": "2 Ti at 2.62 Å and 3 V (2 at 2.65 and 1 at 2.70 Å)"}, "shortest_distances_of_other_pairs_Å": {"V–V": 3.41, "Ti–Ti": 3.7}, "lowest_mixture_of_other_formulas": [{"formula": "Ti4VSe8", "space_group": "C2/m", "share_of_atoms": 0.464, "formation_energy_eV_per_atom": -1.308, "structure_is_by_analogy": true}, {"formula": "VSe", "space_group": "P6_3/mmc", "share_of_atoms": 0.286, "formation_energy_eV_per_atom": -1.059, "structure_is_from": "the Materials Project"}, {"formula": "V3Se4", "space_group": "C2/m", "share_of_atoms": 0.25, "formation_energy_eV_per_atom": -1.047, "structure_is_from": "the Materials Project"}], "energy_above_that_mixture_meV_per_atom": 28}, "structure": {"cell": {"a": 13.368, "b": 3.697, "c": 6.417, "beta": 118.92}, "sites": [["Ti", "2a", 0, 0, 0], ["V", "4i", 0.2549, 0, 0.2817], ["Se", "4i", 0.117, 0, 0.4508], ["Se", "4i", 0.3694, 0, 0.0324]], "relaxed_in": "r²SCAN", "before_relaxation": {"source": "a calculated one from the Alexandria database", "space_group": "C2/m", "cell": {"a": 13.569, "b": 3.404, "c": 6.194, "beta": 115.3}, "sites": [["Ti", "2a", 0, 0, 0], ["V", "4i", 0.2548, 0, 0.3232], ["Se", "4i", 0.1091, 0, 0.4562], ["Se", "4i", 0.3574, 0, 0.0202]]}}, "notes_on_the_results": {"notes": ["Through its 6 Se, Ti shares faces with 2 V, edges with 2 Ti, and corners with 12 V. Through its 6 Se, V shares a face with 1 Ti, edges with 6 V, and corners with 6 Ti.", "Against the structure on which the magnetic orders were first compared, the lowest one's relaxation strains the crystal by up to 3.5% and shifts atoms by up to 0.12 Å.", "The band gap is indirect, from a point near k = (1, 0.33, 0) to Γ. The least direct gap lies at a point near k = (0.76, 0.02, −0.35). Here k is in the reciprocal axes of the conventional cell.", "Calculated moments can open a gap as narrow as this crystal's in one that is really a metal, as r²SCAN's do in TaSe₂, though a real gap may also be wider."]}, "run_times": {"relaxation_and_ground_state": ["The learned potential PET-OMat, first guess at the structure, which DFT may not use (7 atoms): 9 s on 4 vCPUs (AMD EPYC).", "r²SCAN single point, 2 runs (7 atoms): 14 s (80 k-points, spin-polarised) and 15 s (324 k-points, light settings) on 4 vCPUs (AMD EPYC).", "r²SCAN single point, 28 runs (spin-polarised): from 9 s (7 atoms, 324 k-points, light settings) to 52 s (14 atoms, 384 k-points) on 16 vCPUs (AMD EPYC), summing to 8.6 min.", "r²SCAN relaxation, 7 runs (spin-polarised): from 12 s (7 atoms, 288 k-points, 2 steps) to 43 s (14 atoms, 150 k-points, 6 steps) on 16 vCPUs (AMD EPYC), summing to 3.6 min.", "r²SCAN single point, 2 runs (14 atoms, spin-polarised, light settings): 37 s (162 k-points) and 3.0 min (200 k-points) on 16 vCPUs (AMD EPYC).", "r²SCAN single point with band energies, 3 runs (7 atoms, 768 k-points, spin-polarised): from 28 s (bands at 41 k-points) to 57 s (bands at 434 k-points) on 16 vCPUs (AMD EPYC), summing to 2.0 min.", "Together these used 4.8 vCPU-hours."]}}